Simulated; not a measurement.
{"formula": "FePd9Al2", "space_group": "P4/mmm", "property": "relaxed structure and formation energy", "method": {"name": "r²SCAN", "program": "dft", "known_error": "On magnetic metals in our tests, it missed measured formation enthalpies by 0.08 eV per atom and volumes by 2% on average. Its competing phases and elements may have used any of our builds. Put on one zero, their energies agreed within 0.13 meV per atom in nine of ten, but about one magnetic run in fifty ended in another state."}, "notes": ["A learned potential took the relaxation's first steps, and DFT finished it. No distortion of lower symmetry was looked for, except any that an order of spins or orbitals brings, so the crystal may be unstable against one.", "The hull is built from a list of measured and predicted phases of these elements, in the same method. Most of those were relaxed by a learned potential and then loosely by DFT, which in a few left the potential's cell as it was.", "In our tests the cohesive energies of 22 transition metals missed by 0.4 eV per atom on average, and a compound carries its elements' errors in proportion.", "The states at the Fermi level are averaged over about 0.1 eV.", "A label such as Pd1 counts that element's sites, in the structure's order.", "The formation energy is relative to ferromagnetic bcc Fe, fcc Pd (ferromagnetic in r²SCAN, unlike the real metal; the moments lower that metal by about 10 meV per Pd atom) and fcc Al.", "Our list of phases has no other structure of this formula, so none was compared.", "r²SCAN puts the magnetic metals Cr, Fe and Co too low in energy beside many of their compounds, so one that has been made can seem unstable, most of all where that element is among its competing phases. In our tests, the formation energies of CoSb, Co₂P, Zr₂Co, HfCo₂, FeGe, FeSi and Cr₃Si lay about 0.1 to 0.2 eV per atom above measured ones, but those of Pt's alloys with Cr or Fe (CrPt₃, FePt, FePt₃ and Fe₃Pt) lay about as far below.", "r²SCAN can give a metal moments that are too large, or that the real one lacks, and can choose the wrong order."], "structure": {"cell": {"a": 3.88, "c": 11.532}, "sites": [["Fe", "1a", 0, 0, 0], ["Pd", "1c", 0.5, 0.5, 0], ["Pd", "2e", 0, 0.5, 0.5], ["Pd", "2h", 0.5, 0.5, 0.3327], ["Pd", "4i", 0, 0.5, 0.1656], ["Al", "2g", 0, 0, 0.3341]], "relaxed_in": "r²SCAN", "before_relaxation": {"source": "a calculated one, made by putting other elements into a structure from the Materials Project or the Crystallography Open Database and relaxing it with the learned potential PET-OMat", "space_group": "P4/mmm", "cell": {"a": 3.913, "c": 11.588}, "sites": [["Fe", "1a", 0, 0, 0], ["Pd", "1c", 0.5, 0.5, 0], ["Pd", "2e", 0, 0.5, 0.5], ["Pd", "2h", 0.5, 0.5, 0.3323], ["Pd", "4i", 0, 0.5, 0.165], ["Al", "2g", 0, 0, 0.3344]]}}, "values": {"formation_energy_eV_per_atom": -0.452, "energy_above_hull_meV_per_atom": 37, "cohesive_energy_eV_per_atom": 4.51, "band_gap_eV": 0.0, "states_at_fermi_level_per_eV_per_atom": 0.69, "unenhanced_sommerfeld_coefficient_mJ_per_K2_per_mol_of_atoms": 1.63, "density_g_per_cm3": 10.21, "volume_Å3_per_atom": 14.46, "magnetic_order": "antiferromagnetic", "kind_of_order_is_decided_in_this_method": true, "net_moment_μB_per_formula_unit": 0.0, "dimensions_of_bonding": 3, "is_polar": false, "nearest_neighbours_Å": {"Fe–Pd": 2.72, "Pd–Al": 2.72, "Pd–Pd": 2.72}, "neighbours": {"Fe": "12 Pd (8 at 2.72 and 4 at 2.74 Å) [cuboctahedron]", "Pd1": "8 Pd at 2.72 Å and 4 Fe at 2.74 Å [cuboctahedron]", "Pd2": "4 Al at 2.72 Å and 8 Pd at 2.74 Å [cuboctahedron]", "Pd3": "8 Pd (4 at 2.73 and 4 at 2.74 Å) and 4 Al at 2.74 Å [cuboctahedron]", "Pd4": "2 Fe at 2.72 Å, 8 Pd (2 at 2.72, 2 at 2.73 and 4 at 2.74 Å) and 2 Al at 2.75 Å [cuboctahedron]", "Al": "12 Pd (4 at 2.72, 4 at 2.74 and 4 at 2.75 Å) [cuboctahedron]"}, "shortest_distances_of_other_pairs_Å": {"Al–Al": 3.83, "Fe–Al": 3.85, "Fe–Fe": 3.88}, "lowest_mixture_of_other_formulas": [{"formula": "Pd13Al5", "space_group": "C2/m", "share_of_atoms": 0.562, "formation_energy_eV_per_atom": -0.714, "structure_is_by_analogy": true}, {"formula": "Fe2Pd7", "space_group": "Fmmm", "share_of_atoms": 0.375, "formation_energy_eV_per_atom": -0.157, "structure_is_by_analogy": true}, {"formula": "Pd5Al", "space_group": "Pnma", "share_of_atoms": 0.062, "formation_energy_eV_per_atom": -0.463, "structure_is_from": "the Materials Project"}], "energy_above_that_mixture_meV_per_atom": 37}, "run_times": {"relaxation_and_ground_state": ["The learned potential PET-OMat, first guess at the structure, which DFT may not use (12 atoms): 12 s on 4 vCPUs (AMD EPYC).", "r²SCAN single point, 3 runs (12 atoms): from 11 s (50 k-points, spin-polarised) to 27 s (256 k-points, spin-polarised, light settings) on 4 vCPUs (AMD EPYC), summing to 55 s.", "r²SCAN single point, 9 runs (spin-polarised): from 15 s (24 atoms, 128 k-points, light settings) to 50 s (48 atoms, 64 k-points, light settings) on 16 vCPUs (AMD EPYC), summing to 3.7 min.", "r²SCAN relaxation (12 atoms, 256 k-points, spin-polarised, 5 steps): 17 s on 16 vCPUs (AMD EPYC).", "r²SCAN single point with band energies (24 atoms, 324 k-points, bands at 77 k-points, spin-polarised): 98 s on 16 vCPUs (AMD EPYC).", "Together these used 94 vCPU-minutes."]}}